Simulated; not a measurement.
{"formula": "ZrVF6", "space_group": "Fm-3m", "property": "phonon spectrum", "method": {"name": "harmonic phonons by finite displacements in r²SCAN+U", "program": "The DFT code for the forces and phonopy 4.13 for the interpolation, with our own scripts for the force constants and sums", "known_error": "In our tests of r²SCAN on magnetic insulators, mostly with a U, the highest optical frequency at Γ, without any longitudinal shift, was typically 1% from the measured one and at worst 35% (17 crystals), and the entropy, which lacks the spins' part, up to 22% too low (4)."}, "notes": ["The force constants are from frozen waves at 4 distinct wavevectors, on a superlattice that is at least 11 Å across.", "Its magnetic state has less symmetry than its space group, as has any distortion that comes with it, which can split modes, and where it makes two kinds of one named point, the softer is listed.", "The LO–TO splitting is from Born charges and ε∞ found by perturbation theory with PBEsol+U, on the crystal as relaxed in PBEsol+U, with a U of 2.4 eV on V, so the longitudinal modes and the highest frequency are less sure than the rest.", "The optical frequencies at Γ are without the shift of the longitudinal modes.", "The sums over the modes are given whether or not the crystal survives to each temperature, and leave out anharmonicity, thermal expansion and the spins' part.", "An instability between the calculated wavevectors could be missed, as could a weak one to a uniform strain.", "The Debye temperature is that of a Debye spectrum with the same mean frequency, and can lie far from the usual one, which rests on the sound waves.", "The dispersion's lines are in the reciprocal axes of the conventional cell, and run from Γ up to the wave that doubles the primitive cell. A point with * is interpolated, which is least sure for the lowest branches, and can make a real mode imaginary. At ζ = 0 the longitudinal modes have their shift for that direction. The moments make some equivalent directions unlike. Each line is only one of those, and its indices don't say which.", "The remaining notes are on the crystal's structure and ground state.", "In our tests on five chlorides and bromides, the gap in r²SCAN with a U was up to 1.5 eV too narrow. We have tested no fluoride, whose gap may be several eV too narrow.", "r²SCAN+U can choose the wrong magnetic order, or give one to a crystal that really has none."], "caution": "Some of these results are doubtful; see the notes after them.", "structure": {"cell": {"a": 8.162}, "sites": [["Zr", "4a", 0, 0, 0], ["V", "4b", 0.5, 0.5, 0.5], ["F", "24e", 0.2467, 0, 0]], "relaxed_in": "r²SCAN+U (U = 1 eV on V)", "starting_structure": "a measured one from the Crystallography Open Database"}, "values": {"has_imaginary_modes": null, "highest_frequency_cm-1": 639, "optical_frequencies_at_gamma_cm-1": [6, 10, 10, 154, 154, 155, 214, 214, 214, 233, 234, 234, 314, 314, 314, 518, 518, 518, 525, 525, 632], "highest_longitudinal_frequency_at_gamma_cm-1": 639, "frequencies_at_zone_boundary_cm-1": {"X": [9, 61, 61, 105, 125, 125, 158, 158, 160, 173, 190, 190, 196, 196, 237, 333, 333, 362, 520, 520, 524, 525, 591, 626], "L": [101, 102, 103, 104, 104, 114, 146, 159, 159, 204, 217, 217, 226, 226, 259, 275, 275, 300, 520, 520, 529, 529, 635, 637]}, "dispersion_cm-1": {"(ζ, 0, 0)": {"ζ = 0": [0, 0, 0, 6, 10, 10, 154, 154, 155, 214, 214, 233, 234, 234, 239, 314, 314, 315, 518, 518, 525, 525, 632, 639], "ζ = 1/4*": [9, 28, 28, 45, 45, 76, 152, 153, 155, 212, 212, 229, 230, 234, 246, 295, 318, 318, 519, 519, 525, 526, 632, 637], "ζ = 1/2*": [8, 47, 47, 86, 87, 129, 148, 149, 156, 206, 206, 218, 219, 223, 236, 295, 325, 325, 520, 520, 524, 527, 625, 633], "ζ = 3/4*": [11, 57, 57, 118, 119, 135, 147, 148, 158, 175, 199, 199, 203, 203, 237, 331, 331, 339, 520, 520, 523, 526, 605, 628], "ζ = 1": [13, 61, 61, 105, 124, 125, 158, 158, 159, 173, 189, 190, 196, 197, 238, 333, 333, 362, 520, 520, 524, 525, 591, 626]}, "(ζ, ζ, 0)": {"ζ = 0": [0, 0, 0, 6, 10, 10, 154, 154, 155, 214, 214, 233, 234, 234, 239, 314, 314, 315, 518, 518, 525, 525, 632, 639], "ζ = 1/4*": [39, 44, 47, 60, 76, 85, 148, 152, 158, 210, 217, 225, 229, 231, 247, 295, 302, 322, 518, 520, 526, 526, 633, 637], "ζ = 1/2*": [67, 85, 91, 101, 107, 138, 142, 145, 158, 194, 212, 218, 220, 222, 244, 274, 295, 338, 518, 523, 525, 528, 625, 634], "ζ = 3/4*": [62, 88, 95, 110, 118, 123, 146, 154, 156, 174, 196, 203, 205, 209, 229, 312, 321, 354, 519, 521, 524, 527, 605, 629], "ζ = 1": [9, 61, 61, 105, 125, 125, 158, 158, 160, 173, 190, 190, 196, 196, 237, 333, 333, 362, 520, 520, 524, 525, 591, 626]}, "(ζ, ζ, ζ)": {"ζ = 0": [0, 0, 0, 6, 10, 10, 154, 154, 155, 214, 214, 233, 234, 234, 239, 314, 314, 315, 518, 518, 525, 525, 632, 639], "ζ = 1/8*": [31, 32, 33, 42, 42, 49, 151, 155, 155, 214, 214, 230, 232, 232, 242, 310, 310, 313, 518, 518, 525, 526, 633, 638], "ζ = 1/4*": [59, 61, 62, 79, 79, 94, 142, 155, 156, 216, 216, 223, 227, 227, 248, 298, 298, 309, 519, 519, 527, 527, 634, 637], "ζ = 3/8*": [85, 86, 87, 102, 103, 128, 130, 157, 157, 212, 219, 219, 223, 223, 256, 283, 283, 303, 519, 519, 528, 529, 635, 637], "ζ = 1/2": [101, 102, 103, 104, 104, 114, 146, 159, 159, 204, 217, 217, 226, 226, 259, 275, 275, 300, 520, 520, 529, 529, 635, 637]}}, "density_of_states": {"bin_width_cm-1": 40, "percent_of_modes": [1, 6, 13, 17, 6, 18, 2, 7, 5, 0, 0, 0, 5, 12, 0, 8]}, "mean_frequency_cm-1": 274, "mean_frequency_by_element_cm-1": {"Zr": 253, "V": 273, "F": 277}, "debye_temperature_of_the_mean_frequency_K": 525, "widest_gap_cm-1": 156, "branch_groups": [{"branches": 9, "range_cm-1": [0, 161], "kinetic_energy_percent": {"F": 83, "Zr": 13}}, {"branches": 6, "range_cm-1": [171, 259], "kinetic_energy_percent": {"F": 78, "Zr": 13}}, {"branches": 3, "range_cm-1": [272, 362], "kinetic_energy_percent": {"V": 64, "Zr": 19, "F": 18}}, {"branches": 4, "range_cm-1": [518, 529], "kinetic_energy_percent": {"F": 88, "Zr": 10}}, {"branches": 2, "range_cm-1": [591, 639], "kinetic_energy_percent": {"F": 91}}], "zero_point_energy_meV_per_atom": 50.9, "vibrational_free_energy_meV_per_atom": {"50 K": 50, "100 K": 48, "200 K": 34, "298 K": 11, "600 K": -97, "1000 K": -299}, "vibrational_entropy_J_per_K_mol_atoms": {"50 K": 2.5, "100 K": 8.1, "200 K": 18.3, "298 K": 26.1, "600 K": 41.9, "1000 K": 54.2}, "isochoric_heat_capacity_J_per_K_mol_atoms": {"50 K": 5.0, "100 K": 11.4, "200 K": 18.0, "298 K": 20.9, "600 K": 23.7, "1000 K": 24.5}, "isochoric_specific_heat_at_298_K_J_per_g_K": 0.654, "mean_on_site_force_constant_N_per_m": {"Zr": 485, "V": 255, "F": 127}, "rms_displacement_along_one_axis_at_298_K_Å": null, "rms_displacement_along_one_axis_at_0_K_Å": null}, "ground_state": {"method": "r²SCAN+U", "program": "dft", "energy_above_hull_meV_per_atom": 2, "magnetic_order": "antiferromagnetic"}, "notes_on_the_results": {"notes": ["The mode of 6 cm⁻¹ at Γ is within the calculation's noise of zero, and so might be imaginary.", "The zone's boundary is listed only where a wave doubles the cell. The softest mode there has 100% of its kinetic energy on F, and moves the atoms mostly across the wavevector. F moves furthest.", "A mode at Γ or on the zone's boundary is too soft, beside the calculation's noise, to be sure of its frequency or that it's real, so the displacements are unsettled and may be far off, and the sums at 50 to 200 K are less sure than the rest.", "The forces are those of its calculated antiferromagnetic order at 0 K."]}, "run_times": {"this_property": ["r²SCAN+U single point (16 atoms, 108 k-points, spin-polarised): 19 s on 4 vCPUs (AMD EPYC).", "r²SCAN+U single point, 24 runs (spin-polarised): from 15 s (16 atoms, 108 k-points) to 57 s (32 atoms, 54 k-points) on 16 vCPUs (AMD EPYC), summing to 11 min.", "PBEsol+U single point, 2 runs (16 atoms, spin-polarised): 10 s (36 k-points) and 14 s (150 k-points) on 4 vCPUs (AMD EPYC).", "PBEsol+U relaxation (16 atoms, 36 k-points, spin-polarised, 5 steps): 15 s on 4 vCPUs (AMD EPYC).", "PBEsol+U single point with band energies, 2 runs (16 atoms, 150 k-points, spin-polarised): 10 s (bands at 51 k-points) and 14 s (bands at 66 k-points) on 16 vCPUs (AMD EPYC).", "PBEsol+U DFPT permittivity and Born charges with their ground state (16 atoms, 64 k-points, 64-point k-mesh for the field's response in a reduced basis, spin-polarised): 2.0 min on 16 vCPUs (AMD EPYC).", "phonopy, phonon spectrum and thermal properties from given force constants (8 atoms): 2 s on 4 vCPUs (AMD EPYC).", "phonopy, phonon density of states from given force constants (8 atoms): 2 s on 4 vCPUs (AMD EPYC).", "phonopy, phonon dispersion from given force constants (8 atoms): 2 s on 4 vCPUs (AMD EPYC).", "Together these used 3.7 vCPU-hours."]}}